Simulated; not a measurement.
{"material": "amorphous SiO₂/largely crystalline HfO₂ with an oxide layer of 50% Sc and 50% Sr", "family": "dipole layers between amorphous silica and largely crystalline hafnia", "design": {"dopant": "Sr", "codopant": "Sc", "share": 50}, "added_cations_1e14_per_cm2": {"Sc": 3.63, "Sr": 3.63}, "method": "Learned potentials made this structure. NEP89 quenched the two films, and PET-MAD relaxed them, and then, with every mass set to 25 u, melted the middle of the stack at 5000 K, held it at 3200 K for 4.5 ps, cooled it to 1400 K in 9 ps and then to 100 K, and relaxed it. r²SCAN at 500 eV (PAW, Γ point, dipole correction) then relaxed it for up to 12 steps, towards 0.12 eV/Å. Atoms tagged 0 stayed where the potentials put them, and those tagged 2 moved as one body. The undoped stacks' and crystalline oxides' values were calculated beforehand in the DFT code, with the same PAW files. A threshold shift is the vacuum step of a blank, which is the same stack with a layer of HfO₂, less this stack's.", "check_against_measurements": "This method missed its check: for six elements, differences between mean shifts were 0.32 V off, where 0.25 was allowed and predicting no change gives 0.44. That supports a large change's direction, and not its size. The other quantities are unchecked. Measured with Sc alone, in other stacks: −0.05 V for a whole film of its oxide, with fixed charge taken out (Adachi et al., ECS Transactions 11(4), 157, 2007). Measured with Sr alone, in other stacks: the most negative of five caps of unknown dose (Kirsch et al., Applied Physics Letters, 2008), whose shifts were 0.25 to 0.6 V in size (Sivasubramani et al., VLSI Symposium 2007).", "limits": "There is no silicon channel, gate metal or fixed charge, and the layer was put at the interface by hand. The potentials have no explicit long-range electrostatics. PET-MAD's energies favour large dipoles more than r²SCAN's do, so it probably exaggerates differences between layers. The slab's free faces can set its gap. The melt's height is fixed by an assumed volume for each oxide, which the added thickness mostly repeats.", "note": "This is one small glass. Its step scatters from glass to glass by 0.6 to 1.2 V, depending on the layer, so only the mean of many is a prediction. A state's shares are as the DFT code divides it among the atoms, and another division would give other shares.", "zero_of_the_shifts": "The blank only adds HfO₂ to HfO₂, which should shift nothing, yet its vacuum step lies 0.26 ± 0.05 V from that of the stack with no layer, for an unknown cause. So the zero of these shifts is unsure by about that much, and those from the blank were mostly more negative than the measured ones.", "threshold_shift_of_all_cells_V": {"mean": -0.715, "standard_error": 0.079, "cells": 128, "mean_from_the_stack_with_no_layer": -0.45}, "r2SCAN": {"vacuum_step_hafnia_less_silica_eV": -1.222, "slab_gap_eV": 4.193, "highest_filled_state_shares": {"O": 0.94, "Si": 0.0, "Hf": 0.06, "Sc": 0.0, "Sr": 0.0}, "lowest_empty_state_shares": {"O": 0.39, "Si": 0.0, "Hf": 0.6, "Sc": 0.0, "Sr": 0.0}, "threshold_shift_V": -0.722, "largest_force_left_eV_per_angstrom": 0.353, "dopants": {"Sc": {"effective_coordination_number": 5.06, "oxygen_bond_angstrom": 2.086, "share_of_its_oxygens_on_Si": 0.42, "share_of_its_oxygens_on_Hf": 0.58}, "Sr": {"effective_coordination_number": 5.29, "oxygen_bond_angstrom": 2.535, "share_of_its_oxygens_on_Si": 0.76, "share_of_its_oxygens_on_Hf": 0.35}}, "Si_O_Si_bridges": 41, "oxygens_on_one_Si": 14, "O_O_bonds": 0}, "structure_from_the_learned_potentials": {"cell_angstrom": [10.5, 10.5, 29.0], "elements": "O O O O O Si Si O Si Si Si Si O O O O O O Si O O O Si O Si Si O Si Si O O O O O O Si O O O O Si O O O O Si Si Si O O O Si Si Si O O O O O O O Si O O O Si O O Si Si O O Hf Hf O Hf Hf O Hf O O O O O Hf O O O O Hf O O Hf Hf Hf Hf Hf O Hf O O Hf Hf O O O O O O O O Hf O O Hf O Hf O O O O O Hf O O Hf O O O O O Hf O O O O Hf O Hf O O O Hf O Sc O O O O Sr O Sc Sc Sr Sr O O O O Sc O Sr", "tags": "111000101010110100111100010011000101110011101011010100111101110001110000212121122211121111122121111122212111222222222221211111122122211121121222111111111111111111", "positions_angstrom": [[9.551, 9.416, 10.416], [10.285, 8.247, 8.157], [5.458, 1.131, 11.729], [3.056, 2.138, 5.356], [9.836, 2.84, 7.648], [6.588, 8.017, 8.605], [8.702, 9.091, 11.799], [6.633, 6.939, 7.401], [2.837, 8.197, 9.475], [5.746, 5.693, 6.913], [4.461, 2.274, 11.23], [9.728, 3.36, 6.094], [5.734, 10.275, 13.849], [2.723, 8.082, 13.585], [7.892, 8.933, 8.45], [2.924, 1.76, 10.973], [4.562, 0.267, 6.523], [6.863, 2.815, 7.588], [7.927, 6.49, 10.892], [2.494, 4.508, 13.836], [8.204, 7.575, 12.074], [6.701, 7.158, 9.986], [1.737, 2.535, 6.189], [1.404, 1.349, 7.265], [3.181, 6.99, 6.768], [0.112, 7.045, 9.223], [0.522, 5.616, 8.597], [4.098, 9.515, 7.389], [1.213, 1.644, 15.231], [5.402, 2.496, 17.948], [2.936, 9.624, 8.541], [5.341, 8.984, 8.278], [10.031, 4.957, 6.219], [0.474, 1.595, 12.19], [1.696, 6.51, 6.367], [1.346, 2.294, 11.068], [3.613, 8.269, 10.942], [0.196, 5.503, 13.227], [3.284, 7.019, 8.403], [5.412, 4.876, 8.274], [3.443, 7.316, 12.328], [0.639, 1.895, 9.673], [7.686, 5.054, 11.538], [1.871, 3.975, 6.958], [4.32, 3.274, 12.526], [6.883, 3.196, 5.994], [1.568, 5.043, 12.575], [3.473, 3.233, 13.975], [3.531, 8.483, 6.267], [7.606, 3.974, 17.836], [0.426, 2.668, 5.233], [6.213, 9.843, 15.348], [5.512, 3.273, 8.388], [0.095, 1.511, 8.221], [9.314, 6.603, 10.042], [9.687, 9.446, 13.01], [1.344, 7.795, 10.007], [1.298, 3.888, 11.416], [6.562, 4.777, 5.864], [7.808, 1.351, 13.341], [0.621, 0.197, 14.78], [9.339, 9.408, 8.794], [9.449, 0.382, 8.123], [4.343, 6.039, 6.188], [8.344, 2.953, 5.386], [6.601, 0.478, 12.67], [5.217, 2.927, 9.955], [4.747, 6.736, 13.091], [0.892, 5.282, 7.059], [4.426, 1.811, 6.146], [4.299, 2.592, 7.57], [5.72, 2.302, 5.298], [7.381, 1.895, 23.337], [0.548, 3.165, 19.561], [2.128, 0.751, 23.756], [0.464, 8.08, 19.592], [3.88, 1.902, 23.336], [5.721, 9.338, 20.035], [9.157, 0.034, 18.232], [2.125, 6.005, 23.764], [0.378, 3.155, 21.757], [9.128, 8.444, 23.705], [7.154, 6.601, 18.49], [6.024, 0.516, 16.409], [4.033, 3.151, 19.529], [5.633, 0.751, 23.759], [5.461, 1.691, 20.127], [4.241, 7.282, 18.308], [7.762, 9.261, 15.243], [7.122, 3.037, 19.68], [7.69, 1.262, 18.932], [0.376, 5.68, 21.949], [3.876, 7.155, 23.334], [5.778, 0.458, 18.426], [9.129, 9.812, 22.227], [2.693, 6.016, 18.182], [7.507, 8.145, 19.706], [3.992, 4.483, 17.861], [8.987, 3.032, 16.397], [8.939, 1.058, 16.451], [9.126, 6.003, 23.767], [0.377, 1.898, 23.337], [5.63, 9.816, 22.231], [1.723, 1.593, 16.73], [5.628, 6.007, 23.763], [1.981, 9.666, 20.094], [8.786, 6.382, 16.459], [2.164, 4.475, 19.917], [7.381, 0.43, 21.939], [5.628, 3.193, 23.711], [9.129, 3.19, 23.719], [2.127, 9.818, 22.227], [2.125, 8.446, 23.7], [0.377, 8.406, 21.747], [7.379, 7.152, 23.336], [0.377, 0.433, 21.941], [9.128, 4.562, 22.244], [7.388, 3.152, 21.758], [5.624, 8.447, 23.706], [5.648, 4.359, 20.147], [3.879, 8.407, 21.748], [0.525, 6.474, 18.146], [9.099, 5.628, 18.341], [2.26, 7.208, 19.826], [2.347, 2.035, 19.461], [5.737, 4.031, 16.64], [0.332, 9.353, 17.971], [7.383, 8.402, 21.749], [3.877, 5.679, 21.951], [5.372, 8.532, 15.808], [3.882, 0.433, 21.943], [5.628, 4.567, 22.241], [2.13, 3.192, 23.711], [10.286, 3.919, 17.752], [2.591, 6.545, 16.219], [5.745, 5.93, 15.828], [0.376, 7.154, 23.333], [9.103, 4.119, 20.06], [3.768, 8.643, 19.619], [9.127, 0.746, 23.757], [9.226, 6.981, 19.883], [7.38, 5.679, 21.95], [2.125, 4.565, 22.24], [3.88, 3.155, 21.754], [9.088, 0.153, 14.531], [10.469, 2.747, 14.974], [7.489, 3.665, 15.276], [7.442, 9.234, 17.997], [7.335, 9.945, 11.67], [6.209, 4.909, 13.422], [10.438, 1.36, 19.0], [1.86, 0.455, 18.365], [4.119, 7.152, 15.122], [1.566, 10.027, 12.648], [9.337, 3.413, 12.742], [2.492, 6.112, 11.794], [3.848, 10.23, 18.318], [9.109, 9.501, 20.073], [4.63, 3.47, 15.05], [7.043, 7.376, 16.627], [2.53, 1.933, 14.214], [0.391, 6.906, 15.322]]}, "structure_after_r2SCAN": {"cell_angstrom": [10.5, 10.5, 29.0], "elements": "O O O O O Si Si O Si Si Si Si O O O O O O Si O O O Si O Si Si O Si Si O O O O O O Si O O O O Si O O O O Si Si Si O O O Si Si Si O O O O O O O Si O O O Si O O Si Si O O Hf Hf O Hf Hf O Hf O O O O O Hf O O O O Hf O O Hf Hf Hf Hf Hf O Hf O O Hf Hf O O O O O O O O Hf O O Hf O Hf O O O O O Hf O O Hf O O O O O Hf O O O O Hf O Hf O O O Hf O Sc O O O O Sr O Sc Sc Sr Sr O O O O Sc O Sr", "tags": "111000101010110100111100010011000101110011101011010100111101110001110000212121122211121111122121111122212111222222222221211111122122211121121222111111111111111111", "positions_angstrom": [[9.518, 9.444, 10.443], [10.313, 8.298, 8.15], [5.662, 1.027, 11.306], [3.056, 2.138, 5.356], [9.836, 2.84, 7.648], [6.588, 8.017, 8.605], [8.808, 9.036, 11.881], [6.633, 6.939, 7.401], [2.821, 8.219, 9.455], [5.746, 5.693, 6.913], [4.556, 2.188, 11.157], [9.728, 3.36, 6.094], [5.584, 10.81, 13.706], [2.549, 8.16, 13.401], [7.892, 8.933, 8.45], [3.0, 1.676, 10.981], [4.562, 0.267, 6.523], [6.863, 2.815, 7.588], [7.948, 6.518, 10.833], [2.67, 4.537, 13.557], [8.398, 7.475, 12.091], [6.684, 7.235, 10.03], [1.737, 2.535, 6.189], [1.404, 1.349, 7.265], [3.181, 6.99, 6.768], [0.119, 7.066, 9.183], [0.522, 5.616, 8.597], [4.098, 9.515, 7.389], [1.26, 1.96, 15.12], [5.298, 2.942, 17.793], [2.936, 9.624, 8.541], [5.341, 8.984, 8.278], [10.031, 4.957, 6.219], [0.568, 1.837, 12.182], [1.696, 6.51, 6.367], [1.454, 2.357, 10.979], [3.623, 8.443, 10.874], [0.4, 5.604, 12.822], [3.284, 7.019, 8.403], [5.412, 4.876, 8.274], [3.475, 7.482, 12.23], [0.686, 1.838, 9.662], [7.647, 5.073, 11.403], [1.871, 3.975, 6.958], [4.566, 3.085, 12.523], [6.883, 3.196, 5.994], [1.799, 5.088, 12.276], [3.638, 3.295, 13.883], [3.531, 8.483, 6.267], [7.51, 4.401, 17.494], [0.426, 2.668, 5.233], [6.074, 10.314, 15.181], [5.512, 3.273, 8.388], [0.095, 1.511, 8.221], [9.26, 6.645, 9.9], [9.83, 9.422, 13.069], [1.345, 7.772, 9.999], [1.621, 3.959, 11.088], [6.562, 4.777, 5.864], [7.902, 1.476, 13.029], [0.638, 0.505, 14.741], [9.332, 9.418, 8.813], [9.449, 0.382, 8.123], [4.343, 6.039, 6.188], [8.344, 2.953, 5.386], [6.659, 0.564, 12.496], [5.192, 3.028, 9.942], [4.791, 7.127, 13.086], [0.892, 5.282, 7.059], [4.426, 1.811, 6.146], [4.299, 2.592, 7.57], [5.72, 2.302, 5.298], [7.285, 2.394, 23.086], [0.442, 3.658, 19.32], [2.032, 1.25, 23.505], [0.359, 8.554, 19.374], [3.784, 2.4, 23.085], [5.626, 9.78, 19.775], [9.068, 0.502, 18.0], [2.029, 6.504, 23.513], [0.281, 3.654, 21.506], [9.032, 8.943, 23.454], [7.065, 7.07, 18.2], [5.921, 0.99, 16.238], [3.932, 3.577, 19.352], [5.536, 1.25, 23.508], [5.391, 2.153, 19.95], [4.041, 7.761, 17.953], [7.61, 9.693, 15.022], [7.048, 3.515, 19.432], [7.606, 1.744, 18.684], [0.279, 6.179, 21.698], [3.779, 7.654, 23.083], [5.691, 0.914, 18.238], [9.032, 10.311, 21.976], [2.499, 6.467, 17.959], [7.418, 8.607, 19.454], [3.884, 4.946, 17.656], [9.015, 3.44, 16.133], [8.873, 1.443, 16.168], [9.029, 6.502, 23.516], [0.281, 2.396, 23.086], [5.533, 10.315, 21.98], [1.763, 2.084, 16.612], [5.531, 6.506, 23.512], [1.898, 10.124, 19.868], [8.776, 6.93, 16.186], [2.066, 4.96, 19.658], [7.284, 0.928, 21.688], [5.531, 3.692, 23.46], [9.033, 3.688, 23.468], [2.031, 10.317, 21.976], [2.028, 8.945, 23.449], [0.281, 8.905, 21.496], [7.282, 7.651, 23.085], [0.281, 0.932, 21.69], [9.031, 5.061, 21.993], [7.291, 3.651, 21.507], [5.528, 8.946, 23.455], [5.558, 4.836, 19.881], [3.782, 8.906, 21.496], [0.425, 6.954, 17.994], [9.027, 6.128, 18.047], [2.165, 7.68, 19.612], [2.231, 2.499, 19.331], [5.54, 4.562, 16.603], [0.254, 9.851, 17.779], [7.286, 8.9, 21.498], [3.781, 6.178, 21.7], [5.237, 8.997, 15.614], [3.785, 0.932, 21.692], [5.532, 5.066, 21.99], [2.034, 3.691, 23.46], [10.236, 4.434, 17.498], [2.4, 6.839, 15.97], [5.714, 6.356, 15.643], [0.28, 7.653, 23.082], [8.987, 4.594, 19.789], [3.668, 9.087, 19.353], [9.03, 1.245, 23.506], [9.111, 7.453, 19.631], [7.284, 6.178, 21.699], [2.029, 5.064, 21.989], [3.784, 3.654, 21.503], [9.118, 0.421, 14.361], [10.581, 3.077, 14.808], [7.888, 4.143, 14.75], [7.375, 9.696, 17.753], [7.352, 9.731, 11.91], [6.189, 5.197, 13.307], [10.328, 1.876, 18.732], [1.77, 0.919, 18.212], [4.035, 7.501, 15.066], [1.783, 10.341, 12.732], [9.32, 3.637, 12.628], [2.808, 6.148, 11.59], [3.756, 10.711, 18.126], [9.006, 9.98, 19.833], [4.736, 3.753, 14.962], [7.025, 7.876, 16.342], [2.663, 2.031, 14.166], [0.327, 7.234, 14.682]]}, "run_times": ["melt and quench of 2 cells with the learned potential PET-MAD, 64 runs (162 atoms): 1,805 to 4,701 s each on 4 vCPUs (AMD EPYC, Intel Xeon).", "r²SCAN relaxation, 128 runs (162 atoms): 118 to 1,779 s each on 16 vCPUs (AMD EPYC, Intel Xeon).", "HSE06 single point, 4 runs (162 atoms): 430 to 992 s each on 16 vCPUs (AMD EPYC, Intel Xeon)."]}